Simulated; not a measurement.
{"material": "amorphous Si₄₇Na₂₈B₂₅ oxide", "nominal_atomic_percent": {"B": 10.18, "Na": 11.41, "O": 59.27, "Si": 19.14}, "how_its_cells_were_made": "The learned potential PET-MAD-S 1.6 cooled 6 melts of about 102 atoms (starting temperature 4000 to 4400 K) at 110 to 120 K/ps, with its pressure corrected to DFT's, to 45% of their starting temperature, and then to 300 K in a few ps. VASP, in r²SCAN+rVV10 without spin, then relaxed each glass's atoms and volume at 0 K. Springs kept the hot anions from pairing. So fast a quench leaves more disorder than a real glass has, and the composition may really crystallise or unmix.", "cell": "Number 1 of 6. One cell's values scatter about the glass's.", "atoms_in_the_cell": {"B": 10, "Na": 12, "O": 59, "Si": 19}, "structure": {"method": "A learned potential's quench, last relaxed in r²SCAN+rVV10 by our DFT code.", "cubic_cell_side_angstrom": 11.01, "positions_angstrom": {"B": [[0.54, 10.73, 3.88], [5.79, 2.74, 0.51], [0.66, 6.44, 7.76], [7.29, 2.4, 4.94], [10.98, 2.74, 2.32], [0.61, 1.91, 4.48], [3.68, 2.94, 6.6], [5.36, 7.43, 1.73], [7.69, 6.12, 1.76], [3.13, 10.69, 10.63]], "Na": [[1.21, 4.76, 5.79], [0.3, 10.69, 7.07], [8.04, 10.45, 6.61], [7.28, 9.08, 1.12], [0.58, 2.37, 7.66], [3.38, 9.77, 2.26], [4.53, 4.92, 0.02], [2.14, 7.53, 10.22], [3.09, 2.08, 9.56], [9.02, 3.83, 0.95], [2.91, 2.37, 1.62], [2.84, 4.82, 8.8]], "O": [[0.13, 7.26, 8.85], [9.35, 8.55, 7.3], [7.48, 4.78, 2.36], [3.71, 3.21, 5.21], [2.49, 8.11, 5.53], [6.68, 7.08, 2.03], [8.73, 1.1, 9.9], [1.05, 0.91, 9.3], [2.1, 6.64, 7.66], [6.6, 6.59, 8.91], [4.55, 7.59, 7.28], [6.8, 1.44, 5.81], [1.51, 9.83, 3.58], [2.13, 9.74, 10.27], [0.29, 7.2, 3.65], [6.72, 2.56, 3.73], [7.11, 2.22, 0.7], [0.01, 10.42, 0.53], [1.02, 2.15, 3.22], [0.71, 0.63, 4.96], [5.12, 2.75, 10.42], [5.29, 3.38, 1.7], [8.72, 7.97, 9.83], [0.16, 8.99, 5.4], [3.13, 0.36, 0.73], [2.6, 7.71, 3.12], [5.06, 8.66, 1.42], [9.0, 6.6, 2.29], [4.06, 10.93, 9.58], [2.84, 5.01, 3.37], [5.41, 4.8, 3.98], [9.93, 5.14, 4.4], [4.11, 6.64, 9.7], [0.45, 5.0, 8.1], [4.85, 2.49, 7.23], [2.3, 3.88, 10.85], [4.4, 6.37, 1.78], [5.68, 8.91, 9.18], [10.67, 9.74, 9.14], [0.0, 2.9, 5.26], [8.57, 0.11, 1.27], [6.13, 0.23, 8.0], [7.79, 5.89, 0.27], [3.6, 5.72, 5.75], [10.99, 6.64, 6.51], [9.87, 3.15, 8.93], [9.7, 2.88, 3.05], [1.8, 6.09, 1.14], [10.82, 4.97, 10.65], [8.36, 3.17, 5.33], [10.43, 10.88, 3.09], [8.92, 5.54, 8.91], [9.05, 7.51, 4.87], [10.67, 1.84, 1.24], [7.39, 2.53, 8.15], [0.45, 4.01, 1.88], [2.59, 3.15, 7.31], [6.55, 10.84, 10.63], [9.5, 1.02, 7.35]], "Si": [[9.77, 6.61, 3.68], [9.95, 8.35, 8.84], [1.42, 8.3, 4.24], [0.72, 10.59, 10.07], [7.94, 6.49, 9.79], [5.17, 7.4, 8.81], [9.68, 3.57, 4.49], [3.92, 4.68, 4.56], [10.13, 7.91, 6.0], [1.14, 4.66, 0.59], [5.57, 10.49, 9.37], [10.27, 4.69, 9.15], [6.26, 3.91, 2.92], [3.2, 7.09, 6.55], [2.88, 6.33, 2.36], [8.89, 1.91, 8.49], [7.71, 0.86, 0.09], [6.25, 1.74, 7.34], [10.19, 0.32, 1.54]]}}, "density": {"method": "The volume that VASP's r²SCAN+rVV10 gave after the learned potential's quench.", "known_error": "It was 4% from the measured density (root mean square) in 45 oxide glasses and dense films.", "g_per_cm3": 2.32}, "thermal_conductivity": {"method": "Calculated by the harmonic theory of Allen and Feldman, in r²SCAN+rVV10 without spin, by our plane-wave PAW DFT code. That relaxed the cell's atoms again at its volume, to 0.003 eV/Å, and found its force constants by perturbation theory, at 500 eV and Γ. They were interpolated to 4×4×4 wavevectors, with the long-ranged forces of the Born charges. A mode's diffusivity sums its couplings to the others by the heat flux, and we gave that sum's delta function a Gaussian's standard deviation of 1.5 meV, which is four spacings of the lower half of the modes. The modes have Bose–Einstein statistics, and the structure is frozen at every temperature. Anharmonicity, the long free paths of sound waves, any electrons' heat and a film's interfaces are left out.", "known_error": "It usually reads low, and it failed its check on films. For about 55 bulk oxide glasses at room temperature, it gave a median 0.8 of the measured value, and 0.65 to 1.1 for eight in ten. About a quarter of those were measured as diffusivities, which we multiplied by our own heat capacities. For 19 oxide and nitride films the median was 0.8 too, but that range was 0.5 to 1.6, and it predicted the changes between one laboratory's films no better than assuming none. In–Zn and In–Ga–Zn oxides read 0.45 to 0.75, and no oxide of Hf or Zr could be checked. Other temperatures are nearly unchecked, and the cold values can be much lower still, as Si₃N₄'s was at 100 K.", "at_300_k_w_per_m_k": 0.808, "along_x_y_and_z_at_300_k_w_per_m_k": [0.862, 0.771, 0.791], "by_temperature_w_per_m_k": {"100 K": 0.411, "150 K": 0.565, "200 K": 0.671, "250 K": 0.749, "300 K": 0.808, "400 K": 0.89, "500 K": 0.943, "600 K": 0.978}}, "dielectric_response": {"method": "Perturbation theory in r²SCAN+rVV10 by our DFT code, on a shifted 2×2×2 mesh, with the ions' part from the harmonic modes at Γ. One soft mode can dominate that part in a cell.", "known_error": "These weren't themselves checked against measurements. In 356 oxide cells both constants were a median 2% above those of a method in VASP, whose static constant erred by about 25% against measured oxides. That one was 1.6 to 1.8 times too high for five of nine films with much La or Zr, and only 0.4 to 0.6 of the four highest measured constants, those of Nb₂O₅, SrTa₂O₆, LaLuO₃ and a bismuth borate.", "electronic_dielectric_constant": 2.21, "static_dielectric_constant": 5.22, "mean_born_charges_e": {"B": 2.21, "Na": 1.07, "O": -1.61, "Si": 3.15}}, "run_times": ["r²SCAN+rVV10 relaxation, perturbation theory with a field and Allen–Feldman sums in our DFT code (100 atoms): 432 s on 16 vCPUs (AMD EPYC)."]}